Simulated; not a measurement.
{"formula": "V4O3F9", "space_group": "P1", "property": "magnetic ground state among collinear orders", "method": {"name": "r²SCAN+U (U = 1 eV on V)", "program": "dft", "known_error": "On oxides and halides with a U in our tests, it told rightly whether a magnet has a net moment or is an antiferromagnet in 158 of 184, missed measured ordered moments by 0.3 μB on average, and gave an order to 10 of 11 that really have none. Its competing phases and elements may have used any of our builds. Put on one zero, their energies agreed within 0.13 meV per atom in nine of ten, but about one magnetic run in fifty ended in another state."}, "notes": ["The moments are spins alone, and a site's is that within a sphere whose radius is about 0.4 of its atom's shortest bond.", "A label such as V1 counts that element's sites, in the structure's order.", "In our tests on five chlorides and bromides, the gap in r²SCAN with a U was up to 1.5 eV too narrow. We have tested no fluoride, whose gap may be several eV too narrow."], "caution": "Some of these results are doubtful; see the notes after them.", "structure": {"cell": {"a": 5.115, "b": 5.317, "c": 7.39, "alpha": 87.13, "beta": 90.01, "gamma": 89.45}, "sites": [["V", "1a", 0, 0, 0], ["V", "1a", 0.0434, 0.0323, 0.5079], ["V", "1a", 0.4818, 0.5268, 0.9934], ["V", "1a", 0.533, 0.5427, 0.4918], ["O", "1a", 0.287, 0.2095, 0.5479], ["O", "1a", 0.2993, 0.7811, 0.9588], ["O", "1a", 0.7085, 0.7889, 0.4554], ["F", "1a", 0.1018, 0.9979, 0.2517], ["F", "1a", 0.2, 0.2961, 0.9459], ["F", "1a", 0.2072, 0.7058, 0.5546], ["F", "1a", 0.3984, 0.4959, 0.2513], ["F", "1a", 0.6082, 0.4916, 0.7488], ["F", "1a", 0.6941, 0.2132, 0.0474], ["F", "1a", 0.7908, 0.2904, 0.4422], ["F", "1a", 0.7999, 0.6994, 0.0511], ["F", "1a", 0.8938, 0.0005, 0.7493]], "relaxed_in": "r²SCAN+U (U = 1 eV on V)", "starting_structure": "a calculated one from the Alexandria database"}, "values": {"magnetic_order": "ferrimagnetic", "kind_of_order_is_decided_in_this_method": false, "net_moment_μB_per_formula_unit": 3.0, "magnetisation_T": 0.17, "site_moments_μB": {"V1": 1.45, "V2": -0.73, "V3": 0.87, "V4": 0.74, "O1": 0.12, "O2": -0.18, "O3": -0.12}, "list_of_orders": [{"order": "spins opposed in none of the V1–V3 pairs at 3.50 Å, all of the V2–V4 pairs at 3.59 Å, none of the V1–V2 pairs at 3.63 Å, half of the V3–V4 pairs at 3.70 Å and all of the V2–V4 pairs at 3.74 Å", "energy_meV_per_magnetic_atom": -0.7}, {"order": "the ground state's order (spins opposed in none of the V1–V3 pairs at 3.50 Å, all of the V2–V4 pairs at 3.59 Å, all of the V1–V2 pairs at 3.63 Å, none of the V3–V4 pairs at 3.70 Å and all of the V2–V4 pairs at 3.74 Å)", "energy_meV_per_magnetic_atom": -0.6}, {"order": "spins opposed in none of the V1–V3 pairs at 3.50 Å, all of the V2–V4 pairs at 3.59 Å, none of the V1–V2 pairs at 3.63 Å, all of the V3–V4 pairs at 3.70 Å and all of the V2–V4 pairs at 3.74 Å", "energy_meV_per_magnetic_atom": -0.3}, {"order": "parallel spins", "energy_meV_per_magnetic_atom": 0}, {"order": "spins opposed in all of the V1–V3 pairs at 3.50 Å, all of the V2–V4 pairs at 3.59 Å, all of the V1–V2 pairs at 3.63 Å, all of the V3–V4 pairs at 3.70 Å and all of the V2–V4 pairs at 3.74 Å", "energy_meV_per_magnetic_atom": 24}]}, "ground_state": {"method": "r²SCAN+U", "program": "dft", "energy_above_hull_meV_per_atom": 18}, "notes_on_the_results": {"notes": ["By their coarse meshes of k-points, the list's energies can be several meV off.", "Another structure of this formula, one from the Materials Project in space group P1 too but with its atoms arranged differently, lies 17 meV per atom below the crystal.", "The magnetic order is undecided, since the lowest states are too close to rank with confidence. One of them has opposed spins and no net moment, and the values are for another. Spins are parallel out to 3.51 Å, and opposed in all of the V2–V4 pairs at 3.60 Å and in all of the V1–V2 pairs at 3.64 Å. The pairs that O or F bridges at over 140° are V–O–V at 3.51 Å (155°), all parallel; and V–F–V at 3.64 to 3.84 Å (140 to 155°), 3/8 opposed.", "This is the lowest state found from 39 collinear starts. The list's distances and energies, per V, are from rougher runs with fewer k-points, on the structure relaxed from parallel spins. With the two compared states relaxed and with the full k-points, this state lies 1.0 meV per V below parallel spins. The order that is lowest in the list ends 0.3 meV per V above this one. In the rougher runs, an opposed order at +1.9 meV per V has a gap in r²SCAN+U that is 0.18 eV wider than parallel spins'. The list leaves out further states, from +0.1 up.", "The electrons with a U may settle in several states, and this is the lowest that a search found in this cell."]}}